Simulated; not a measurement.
{"formula": "HfNiIr2", "space_group": "P4/mmm", "property": "Bader charges", "method": {"name": "r²SCAN, with Bader's analysis of the density", "program": "our DFT code", "known_error": "In our tests on over 100 crystals, our DFT code's and VASP's mean charges of an element differed by 0.01 e in the median, and by about 0.3 e at most, in perchlorates, where our DFT code's match a calculation with all the electrons."}, "notes": ["A Bader charge is not an oxidation state: in a salt it's usually smaller, and in an alloy it also counts how the atoms share the space.", "Our own script averages the atoms' charges, and gives any maximum of the density on a bond between two like atoms of a non-metal or metalloid to those atoms.", "Electrons between the atoms, as in an electride, count as an atom's unless the density has a maximum there.", "The values leave out spin–orbit coupling."], "structure": {"cell": {"a": 3.919, "c": 3.786}, "sites": [["Hf", "1a", 0, 0, 0], ["Ni", "1c", 0.5, 0.5, 0], ["Ir", "2e", 0, 0.5, 0.5]], "relaxed_in": "r²SCAN", "starting_structure": "a calculated one from the Alexandria database"}, "values": {"mean_charges_e": {"Hf": 1.83, "Ni": -0.05, "Ir": -0.89}, "mean_basin_volumes_Å3": {"Hf": 11.1, "Ni": 11.4, "Ir": 17.9}}, "ground_state": {"method": "r²SCAN", "program": "our DFT code", "energy_above_hull_meV_per_atom": 13, "magnetic_order": "none"}, "run_times": {"this_property": ["Our DFT code, r²SCAN single point with Bader charges (4 atoms, 3,456 k-points): 27 s on 4 vCPUs (AMD EPYC)."]}}